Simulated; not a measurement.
{"material": "P6/mmm BaAg₅(11-21) on P6₃/mmc NiAs(10-10)", "family": "joints between two conductors", "design": {"substrate": "NiAs", "film": "BaAg5", "fit": 1}, "method": "One abrupt interface between two stoichiometric slabs in vacuum, at 0 K, with the film strained to the substrate. Each crystal was relaxed beforehand in r²SCAN+rVV10 in VASP. The learned potential PET-MAD ranked its faces and endings, and with D3 chose the arrangement, and but for a ferromagnet set the film's thinning and inner displacements and each slab's far face, which DFT holds as they are. r²SCAN+rVV10 in our DFT code (PAW, 480 eV, dipole correction) relaxed up to 6 Å on each side of the interface, and the same atoms of each slab alone, for up to three pairs of endings. The values are those of the pair with the highest work of separation less what its two cuts cost in the potential.", "check_against_measurements": {"summary": "The works were compared with published values for 30 pairs. The 6 pairs of solid elements, whose values rest on estimated surface energies, were 0.27 J/m² off (root mean square), but the 24 of a metal on a carbide, nitride or boride, mostly measured as liquid drops and then raised by 28% (the median by which the solid metals' calculated surface energies exceed their liquids' measured surface tensions), were 1.3 J/m² too high on average, and their differences hardly beat predicting none (1.15 against 1.26 J/m²). The work functions of 41 faces, nearly all of elements, were 0.31 eV off, and 0.11 eV too low on average. Works between other compounds, and the distance, are unchecked. About a fifth of the library was added after this comparison: most of its magnets, ordered alloys and semimetals, every crystal of over 24 atoms, and those with Pr, Nd or a noble gas.", "properties": {"work of separation": {"bar": "missed, with an error in a change of 1.18 J/m², against a bar of 0.45 and 1.44 for predicting no change", "least_change_taken_as_resolved": "1.45 J/m²"}, "contact potential": {"bar": "missed, with an error in a change of 0.41 eV, against a bar of 0.30 and 0.82 for predicting no change", "least_change_taken_as_resolved": "0.45 eV"}}}, "known_limit": "Where a line on other endings gives only their values, their warnings weren't printed. Such an ending may have a field, charge in its bands, next to no gap or rearranged atoms, as about half of those in a test of junctions did.", "warnings": ["Nothing tests whether the two crystals would react, or whether this interface could be grown. Other faces, endings or oxygen contents can give very different values."], "substrate": {"formula": "NiAs", "space_group": "P6_3/mmc", "lattice_lengths_A": [3.593, 3.593, 4.999], "face": "(10-10)", "cells_in_the_ending": 1, "outer_planes_before_relaxing": "As, Ni₂ at 1.0 Å, As at 2.1 Å", "bare_work_function_eV": 5.09}, "film": {"formula": "BaAg5", "space_group": "P6/mmm", "lattice_lengths_A": [5.825, 5.825, 4.541], "face": "(11-21)", "cells_in_the_ending": 1, "outer_planes_before_relaxing": "Ag, BaAg₄ at 1.2 Å, Ag at 2.5 Å", "bare_work_function_eV": 3.33}, "fit": "2 cells of BaAg₅(11-21) on 6 of NiAs(10-10), with [1-100] along [0001], in 107.8 Å² and 156 atoms; the film is strained by −0.1% and −0.9% in the plane and +0.7% along its normal", "values": {"work_of_separation_J_per_m2": 1.67, "shortest_distance_across_A": 2.57, "contact_potential_eV": -1.76}, "standard_errors": {}, "definitions": {"work_of_separation_J_per_m2": "The energy to part the interface into two relaxed slabs, with the film still strained.", "shortest_distance_across_A": "The shortest distance between an atom of the substrate and one of the film.", "contact_potential_eV": "The film's work function less the substrate's, on the bare faces that join."}, "search": ["the learned potential PET-MAD, with D3's dispersion, relaxed 32 placings of 2 pairs of endings, and has a work of separation of 1.79 J/m² for this one", "NiAs ends, before relaxing and in one cell of its face, in As, Ni₂ at 1.0 Å, As at 2.1 Å", "BaAg₅ ends, before relaxing and in one cell of its face, in Ag, BaAg₄ at 1.2 Å, Ag at 2.5 Å"], "other_endings": ["in the same DFT with BaAg₅ ending in BaAg₄, Ag at 1.2 Å, BaAg₄ at 2.5 Å, which ranks 0.10 J/m² behind: contact potential −1.76 eV and work of separation 1.57 J/m²"], "bonding": "shortest distance across 2.57 Å (Ag–As, the film's atom first); contacts within 1.17 times their covalent radii and 0.7 Å of both atoms' shortest: Ag–As 10.2 per nm² at 2.57–3.01 Å, Ag–Ni 7.4 per nm² at 2.67–3.06 Å, Ba–As 2.8 per nm² at 3.24–3.80 Å, Ba–Ni 3.7 per nm² at 3.26–3.63 Å", "structure": {"cell_A": [[0.0, 9.998, 0.0], [-10.78, 0.0, 0.0], [0.0, 0.0, 38.4]], "symbols": "As Ni Ni As As Ni Ni As As Ni Ni As As Ni Ni As As Ni Ni As As Ni Ni As As Ni Ni As As Ni Ni As As Ni Ni As As Ni Ni As As Ni Ni As As Ni Ni As As Ni Ni As As Ni Ni As As Ni Ni As As Ni Ni As As Ni Ni As As Ni Ni As As Ni Ni As As Ni Ni As As Ni Ni As As Ni Ni As As Ni Ni As As Ni Ni As Ba Ag Ag Ag Ag Ag Ba Ag Ag Ag Ag Ag Ba Ag Ag Ag Ag Ag Ba Ag Ag Ag Ag Ag Ba Ag Ag Ag Ag Ag Ba Ag Ag Ag Ag Ag Ba Ag Ag Ag Ag Ag Ba Ag Ag Ag Ag Ag Ba Ag Ag Ag Ag Ag Ba Ag Ag Ag Ag Ag", "substrate_atoms": 96, "positions_from_the_learned_potential_A": [[-7.19, 1.25, 7.47], [-5.39, 0.04, 8.52], [-5.39, 2.46, 8.52], [-3.6, 3.75, 9.32], [-5.39, 1.25, 10.51], [-3.59, 9.99, 11.48], [-3.59, 2.51, 11.48], [-5.39, 3.75, 12.51], [-7.19, 1.25, 13.54], [-5.39, 0.01, 14.58], [-5.39, 2.49, 14.58], [-3.59, 3.7, 15.56], [-5.37, 1.25, 16.74], [-7.18, 9.98, 17.59], [-7.18, 2.52, 17.6], [-5.41, 3.8, 18.66], [-7.19, 6.25, 7.47], [-5.39, 5.04, 8.52], [-5.39, 7.46, 8.52], [-3.6, 8.75, 9.32], [-5.39, 6.25, 10.51], [-3.59, 4.99, 11.48], [-3.59, 7.51, 11.48], [-5.39, 8.75, 12.51], [-7.19, 6.25, 13.54], [-5.38, 5.0, 14.56], [-5.38, 7.51, 14.56], [-3.59, 8.8, 15.56], [-5.39, 6.25, 16.64], [-7.19, 4.99, 17.5], [-7.19, 7.51, 17.5], [-5.41, 8.71, 18.66], [-3.59, 1.25, 7.47], [-1.8, 0.04, 8.52], [-1.8, 2.46, 8.52], [-0.0, 3.75, 9.32], [-1.8, 1.25, 10.51], [-0.0, 9.99, 11.48], [-10.78, 2.51, 11.48], [-1.8, 3.75, 12.51], [-3.59, 1.25, 13.54], [-1.8, 0.01, 14.56], [-1.8, 2.5, 14.56], [-10.78, 3.72, 15.55], [-1.81, 1.25, 16.65], [-3.55, 9.98, 17.66], [-3.55, 2.52, 17.65], [-1.78, 3.88, 18.66], [-3.59, 6.25, 7.47], [-1.8, 5.04, 8.52], [-1.8, 7.46, 8.52], [-0.0, 8.75, 9.32], [-1.8, 6.25, 10.51], [-0.0, 4.99, 11.48], [-10.78, 7.51, 11.48], [-1.8, 8.75, 12.51], [-3.59, 6.25, 13.54], [-1.8, 5.0, 14.58], [-1.8, 7.5, 14.58], [-0.0, 8.79, 15.55], [-1.8, 6.25, 16.67], [-3.63, 4.99, 17.53], [-3.63, 7.52, 17.53], [-1.79, 8.62, 18.67], [-0.0, 1.25, 7.47], [-8.99, 0.04, 8.52], [-8.98, 2.46, 8.52], [-7.19, 3.75, 9.32], [-8.98, 1.25, 10.51], [-7.19, 9.99, 11.48], [-7.19, 2.51, 11.48], [-8.98, 3.75, 12.51], [-10.78, 1.25, 13.54], [-8.98, 0.01, 14.57], [-8.98, 2.49, 14.57], [-7.19, 3.73, 15.54], [-8.99, 1.25, 16.73], [-0.04, 9.99, 17.61], [-0.04, 2.52, 17.61], [-8.98, 3.83, 18.6], [-0.0, 6.25, 7.47], [-8.99, 5.04, 8.52], [-8.98, 7.46, 8.52], [-7.19, 8.75, 9.32], [-8.98, 6.25, 10.51], [-7.19, 4.99, 11.48], [-7.19, 7.51, 11.48], [-8.98, 8.75, 12.51], [-10.78, 6.25, 13.54], [-8.98, 5.0, 14.56], [-8.99, 7.5, 14.56], [-7.19, 8.77, 15.54], [-8.99, 6.25, 16.64], [-10.76, 4.99, 17.51], [-10.76, 7.51, 17.51], [-8.98, 8.67, 18.6], [-2.89, 1.26, 30.93], [-8.41, 2.79, 30.76], [-8.41, 9.72, 30.76], [-0.24, 3.73, 30.68], [-0.25, 8.78, 30.68], [-6.42, 1.26, 29.55], [-9.89, 1.25, 28.3], [-9.87, 7.85, 28.29], [-9.87, 4.66, 28.3], [-1.81, 8.76, 28.32], [-1.81, 3.75, 28.32], [-2.52, 1.25, 27.11], [-6.02, 1.25, 25.86], [-0.63, 2.92, 25.86], [-0.63, 9.59, 25.86], [-8.72, 8.75, 25.86], [-8.72, 3.75, 25.86], [-9.48, 1.25, 24.63], [-2.15, 1.25, 23.35], [-7.59, 2.89, 23.36], [-7.59, 9.61, 23.36], [-10.26, 3.72, 23.43], [-10.26, 8.78, 23.43], [-5.61, 1.25, 22.22], [-8.95, 1.25, 20.54], [-9.11, 7.85, 21.05], [-9.11, 4.65, 21.04], [-1.02, 8.8, 21.11], [-1.04, 3.71, 21.11], [-1.56, 1.25, 19.61], [-8.28, 6.25, 30.93], [-3.02, 7.79, 30.76], [-3.02, 4.72, 30.76], [-5.63, 8.73, 30.68], [-5.64, 3.78, 30.68], [-1.03, 6.25, 29.55], [-4.5, 6.25, 28.3], [-4.48, 2.85, 28.29], [-4.48, 9.66, 28.3], [-7.2, 3.76, 28.32], [-7.2, 8.75, 28.32], [-7.91, 6.25, 27.11], [-0.63, 6.25, 25.86], [-6.02, 7.92, 25.86], [-6.02, 4.59, 25.86], [-3.33, 3.75, 25.86], [-3.33, 8.75, 25.86], [-4.13, 6.25, 24.62], [-7.53, 6.25, 23.47], [-2.2, 7.84, 23.43], [-2.2, 4.67, 23.43], [-4.81, 8.78, 23.39], [-4.81, 3.72, 23.39], [-0.23, 6.25, 22.27], [-3.62, 6.25, 20.53], [-3.76, 2.69, 20.65], [-3.75, 9.81, 20.66], [-6.34, 3.82, 21.08], [-6.34, 8.67, 21.08], [-7.14, 6.24, 19.85]], "relaxed_positions_A": [[-7.19, 1.25, 7.47], [-5.39, 0.04, 8.52], [-5.39, 2.46, 8.52], [-3.6, 3.75, 9.32], [-5.39, 1.25, 10.51], [-3.59, 9.99, 11.48], [-3.59, 2.51, 11.48], [-5.39, 3.75, 12.51], [-7.19, 1.25, 13.54], [-5.38, 0.01, 14.57], [-5.38, 2.49, 14.57], [-3.6, 3.7, 15.58], [-5.36, 1.25, 16.77], [-7.18, 9.98, 17.62], [-7.18, 2.52, 17.62], [-5.41, 3.77, 18.65], [-7.19, 6.25, 7.47], [-5.39, 5.04, 8.52], [-5.39, 7.46, 8.52], [-3.6, 8.75, 9.32], [-5.39, 6.25, 10.51], [-3.59, 4.99, 11.48], [-3.59, 7.51, 11.48], [-5.39, 8.75, 12.51], [-7.19, 6.25, 13.54], [-5.39, 4.99, 14.55], [-5.39, 7.51, 14.55], [-3.6, 8.8, 15.58], [-5.39, 6.25, 16.64], [-7.19, 4.99, 17.51], [-7.19, 7.51, 17.51], [-5.41, 8.73, 18.65], [-3.59, 1.25, 7.47], [-1.8, 0.04, 8.52], [-1.8, 2.46, 8.52], [-0.0, 3.75, 9.32], [-1.8, 1.25, 10.51], [-0.0, 9.99, 11.48], [-10.78, 2.51, 11.48], [-1.8, 3.75, 12.51], [-3.59, 1.25, 13.54], [-1.8, 0.0, 14.55], [-1.8, 2.5, 14.55], [-10.78, 3.73, 15.56], [-1.81, 1.25, 16.65], [-3.53, 9.98, 17.68], [-3.54, 2.52, 17.68], [-1.79, 3.9, 18.66], [-3.59, 6.25, 7.47], [-1.8, 5.04, 8.52], [-1.8, 7.46, 8.52], [-0.0, 8.75, 9.32], [-1.8, 6.25, 10.51], [-0.0, 4.99, 11.48], [-10.78, 7.51, 11.48], [-1.8, 8.75, 12.51], [-3.59, 6.25, 13.54], [-1.8, 5.0, 14.57], [-1.8, 7.5, 14.57], [-0.0, 8.77, 15.56], [-1.81, 6.25, 16.68], [-3.64, 4.99, 17.54], [-3.64, 7.51, 17.54], [-1.79, 8.6, 18.66], [-0.0, 1.25, 7.47], [-8.99, 0.04, 8.52], [-8.98, 2.46, 8.52], [-7.19, 3.75, 9.32], [-8.98, 1.25, 10.51], [-7.19, 9.99, 11.48], [-7.19, 2.51, 11.48], [-8.98, 3.75, 12.51], [-10.78, 1.25, 13.54], [-8.99, 0.01, 14.57], [-8.99, 2.49, 14.57], [-7.18, 3.71, 15.55], [-9.0, 1.25, 16.75], [-0.05, 9.98, 17.62], [-0.05, 2.52, 17.62], [-8.98, 3.82, 18.58], [-0.0, 6.25, 7.47], [-8.99, 5.04, 8.52], [-8.98, 7.46, 8.52], [-7.19, 8.75, 9.32], [-8.98, 6.25, 10.51], [-7.19, 4.99, 11.48], [-7.19, 7.51, 11.48], [-8.98, 8.75, 12.51], [-10.78, 6.25, 13.54], [-8.98, 4.99, 14.55], [-8.98, 7.51, 14.55], [-7.18, 8.79, 15.55], [-8.98, 6.25, 16.65], [-10.76, 4.99, 17.53], [-10.75, 7.51, 17.53], [-8.98, 8.68, 18.58], [-2.88, 1.25, 30.95], [-8.4, 2.79, 30.79], [-8.4, 9.72, 30.79], [-0.23, 3.73, 30.7], [-0.23, 8.78, 30.7], [-6.41, 1.25, 29.57], [-9.88, 1.25, 28.32], [-9.86, 7.85, 28.31], [-9.86, 4.65, 28.32], [-1.8, 8.75, 28.34], [-1.8, 3.75, 28.34], [-2.51, 1.25, 27.13], [-6.01, 1.25, 25.88], [-0.62, 2.92, 25.88], [-0.62, 9.58, 25.88], [-8.71, 8.75, 25.88], [-8.71, 3.75, 25.88], [-9.47, 1.25, 24.67], [-2.13, 1.25, 23.35], [-7.59, 2.88, 23.38], [-7.59, 9.63, 23.38], [-10.26, 3.73, 23.44], [-10.26, 8.77, 23.44], [-5.6, 1.25, 22.27], [-8.9, 1.25, 20.55], [-9.1, 7.84, 21.05], [-9.1, 4.66, 21.05], [-1.01, 8.81, 21.11], [-1.02, 3.69, 21.11], [-1.57, 1.25, 19.65], [-8.27, 6.25, 30.95], [-3.01, 7.79, 30.79], [-3.01, 4.72, 30.79], [-5.62, 8.73, 30.7], [-5.63, 3.78, 30.7], [-1.02, 6.25, 29.57], [-4.49, 6.25, 28.32], [-4.47, 2.85, 28.31], [-4.47, 9.65, 28.32], [-7.19, 3.75, 28.34], [-7.19, 8.75, 28.34], [-7.9, 6.25, 27.13], [-0.62, 6.25, 25.88], [-6.01, 7.92, 25.88], [-6.01, 4.58, 25.88], [-3.32, 3.75, 25.88], [-3.32, 8.75, 25.88], [-4.11, 6.25, 24.65], [-7.53, 6.25, 23.49], [-2.2, 7.84, 23.43], [-2.2, 4.66, 23.43], [-4.82, 8.77, 23.4], [-4.82, 3.73, 23.4], [-0.24, 6.25, 22.25], [-3.61, 6.25, 20.54], [-3.76, 2.68, 20.71], [-3.76, 9.81, 20.71], [-6.35, 3.83, 21.1], [-6.35, 8.67, 21.1], [-7.11, 6.25, 19.86]], "largest_force_eV_per_A": 0.025}, "run_times": ["structure search with the learned potential PET-MAD and D3 (156 atoms): 197 s on 16 vCPUs (AMD EPYC).", "r²SCAN+rVV10 relaxation of a slab in our DFT code, 5 runs (60 to 156 atoms): 43 to 421 s each on 16 vCPUs (AMD EPYC, Intel Xeon).", "r²SCAN+rVV10 single point of a slab in our DFT code, 2 runs (156 atoms): 323 to 369 s each on 60 vCPUs (AMD EPYC, Intel Xeon).", "r²SCAN+rVV10 single point of a slab in our DFT code, 3 runs (60 to 96 atoms): 93 to 262 s each on 16 vCPUs (AMD EPYC, Intel Xeon)."]}